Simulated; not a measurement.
{"film": "amorphous In–Ga oxide (In:Ga = 2:1)", "defect": "one added H", "method": "Plane-wave PAW DFT in VASP 6.6.1, with the potentials In_d, Ga_d_GW, Zn, O and H, at 450 eV, in a periodic amorphous cell of about 72 metal atoms, made self-consistent at the one k-point (¼, ¼, ¼). Each run begins with a rough one in PBEsol, which in a charged cell gives a BRMIX warning, as it starts from neutral atoms. Every run is a single point at a structure that r²SCAN relaxed in our DFT code, in a cell that a learned potential had quenched. A defect's structure is a minimum from a search about one site. It needn't be the lowest there, nor its charge the stable one. The cell has one defect for about 100 O, and a uniform background cancels any charge. Its O are matched to the perfect film's by the least movement, which also names any vacant site, and a distance from the defect is from the nearest of that site and its H. r²SCAN and LAK are meta-GGAs, and HSE06 is a screened hybrid. A quadrupole coupling, as NMR sees it, is C_Q = eQV_zz/h, where V_zz is the largest principal value in size of the electric field gradient at the nucleus, with the atoms at rest and no spin. η is that tensor's asymmetry, from 0 to 1, and near 1 the sign of C_Q means little. Q is 2.85783 for ²H, −25.58 for ¹⁷O, 772 for ¹¹⁵In, 107 for ⁷¹Ga and 122 for ⁶⁷Zn, in mb (Pyykkö, Mol. Phys. 116, 1328, 2018), the last good to 8%. The cores are frozen, so their polarisation is left out. The atoms described are any H, any hydroxyl's O, the nearest metal to any H on metal and, where electrons are trapped, the nearby metal or pair of metals whose spheres gain most s electrons in r²SCAN. Beside an H, those must also match the metals that hold the electrons in our DFT code. If that leaves no O or no metal, the most changed one is added, which is that within 4 Å whose 1s level the defect moves most, up or down. In, Ga and Zn count as bonded to O within 2.65, 2.35 and 2.5 Å, and to H within 2.45, 2.2 and 2.25, and H to O within 1.3.", "film's_making": "The film is modelled by 8 cubic, periodic and stoichiometric cells of 180 atoms, with no surface and no hydrogen of their own. A learned potential cooled each from a melt, at 10 K/ps from 1,900 to 700 K, at no pressure. r²SCAN relaxed the cells to zero pressure, though a cube keeps a shear stress of about 1 GPa, and aged them: it put a vacancy (neutral, and +2) or a proton at each O, or a hydride beside each metal atom, relaxed, undid that and relaxed again, and kept any form that was over 0.04 eV lower with no O–O or metal–metal bond. A wider search can still find lower ones. A sputtered or ALD film isn't made so, and its structure may differ.", "known_errors": "Against PySCF's r²SCAN with all electrons in 11 small molecules, the gradients at In, Ga and Zn were on average 10 to 12% too small with the usual potentials, and 2 to 4% with semicore ones, which free the next s and p shells. With either they were about 4% too small at O, and 3% too large at H. In four cells of amorphous InGaZnO₄, semicore potentials raised In's by 10%, Ga's by 9% and Zn's by 4%. No value here is corrected for that. In five defects' cells with the usual potentials, a cutoff of 600 eV or four k-points moved an element's in r²SCAN by under 1% on average. No larger cell was tried, and no second code has repeated a film.", "lab_check": "Against seven measured couplings of Zn, Ga and O in crystalline oxides and hydroxides, r²SCAN's median miss was 20%, which misses our bar of 15%, LAK's 20% and HSE06's 18%. r²SCAN's were 20 to 26% too small at three Ga, 43% at the one Zn, and up to 17% too large at three O. With semicore potentials, which we tried afterwards, its median miss was 18%. We found none at In or H, or in a film.", "series": "Quadrupole couplings: added H atoms in amorphous In–Ga oxide (In:Ga = 2:1)", "cell": {"name": "cell 2, site 101", "atoms_with_no_defect": "In48 Ga24 O108", "side_Å": 13.15, "film's_density_g/cm³": 6.44}, "charge": "−1", "hydrogen_is": "H on metal", "atoms_within_4_Å_of_the_defect_or_described_below,_by_their_numbers_in_this_cell,_xyz_in_Å": "H 180: 0.00 0.00 0.00; In 35: 0.59 -1.53 0.90; In 40: 0.34 0.36 -1.92; O 121: 2.15 0.10 1.06; O 112: -1.06 -1.24 -1.79; In 37: 1.22 1.96 0.78; Ga 58: -1.86 0.78 1.78; O 119: 0.74 2.31 -1.19; O 158: -0.85 2.24 1.28; O 131: -1.01 -0.70 2.42; O 99: -1.75 1.34 -2.00; O 130: -2.97 -0.19 0.52; O 101: 1.51 -2.58 -0.67; O 146: -0.90 -3.02 0.68; Ga 69: 0.13 -2.63 -1.89; In 2: -3.04 -0.22 -1.63; In 13: -1.23 3.13 -0.90; O 175: 2.48 0.25 -2.44; O 77: 1.38 -2.03 2.75; In 33: -2.66 -2.15 1.45; In 45: 2.41 -0.17 3.13", "about_this_form": ["This form came from a search for H on metal, which usually isn't the lowest at this charge: in r²SCAN a hydroxyl beside a metal–metal bond is often lower."], "nuclei": [{"nucleus": "²H of atom 180", "is": "an H on metal", "neighbours_(and_how_many_O_each_metal_has)": "In at 1.87 Å (5 O), In at 1.99 Å (5 O), In at 2.43 Å (5 O); nearest O at 2.40 and 2.42 Å", "C_Q_MHz": {"r²SCAN": 0.043, "LAK": 0.045, "HSE06": 0.045}, "η": {"r²SCAN": 0.42, "LAK": 0.43, "HSE06": 0.43}}, {"nucleus": "¹⁷O of atom 112", "is": "the most changed O within 4 Å", "neighbours_(and_how_many_O_each_metal_has)": "Ga at 1.84 Å (4 O), In at 2.13 Å (5 O), In at 2.23 Å (5 O)", "from_the_defect_Å": 2.42, "in_the_perfect_film": "Ga at 1.90 Å (4 O), In at 2.05 Å (6 O), In at 2.17 Å (6 O)", "moved_from_there_Å": 1.03, "in_the_perfect_film_in_r²SCAN": {"C_Q_MHz": 2.22, "η": 0.69}, "C_Q_MHz": {"r²SCAN": 4.89, "LAK": 4.59, "HSE06": 5.13}, "η": {"r²SCAN": 0.48, "LAK": 0.51, "HSE06": 0.47}}, {"nucleus": "¹¹⁵In of atom 35", "is": "the nearest metal to an H on metal", "neighbours": "O at 2.07, 2.10, 2.12, 2.26 and 2.36 Å; H at 1.87 Å; nearest metal Ga at 3.04 Å", "from_the_defect_Å": 1.87, "in_the_perfect_film": "O at 2.08, 2.11, 2.14, 2.17, 2.18 and 2.30 Å; nearest metal Ga at 2.85 Å", "moved_from_there_Å": 0.13, "in_the_perfect_film_in_r²SCAN": {"C_Q_MHz": -157, "η": 0.9}, "C_Q_MHz": {"r²SCAN": 119, "LAK": 119, "HSE06": 126}, "η": {"r²SCAN": 0.62, "LAK": 0.65, "HSE06": 0.6}}], "other_atoms_within_4_Å": {"columns": "the atom (and its neighbours), its distance from the defect in Å, C_Q in MHz in the perfect film in r²SCAN, the same here in r²SCAN, LAK and HSE06, and η here in r²SCAN", "rows": ["In 40 (5 O and 1 H, was 6 O) 1.99 -193 209 207 218 0.45", "O 121 (In3Ga) 2.40 1.37 -2.04 -1.98 -2.09 0.58", "In 37 (5 O and 1 H, was 5 O) 2.43 250 263 261 276 0.62", "Ga 58 (4 O) 2.69 25.5 21.5 21.5 22.2 0.31", "O 119 (In3) 2.71 2.32 2.20 2.06 2.26 0.59", "O 158 (In3Ga) 2.71 -3.42 -3.28 -3.18 -3.36 0.28", "O 131 (In3Ga) 2.72 2.89 -3.49 -3.26 -3.69 0.59", "O 99 (In4) 2.98 2.84 2.95 2.77 3.04 0.44", "O 130 (In3Ga) 3.02 2.63 2.58 2.44 2.66 0.68", "O 101 (In2Ga) 3.06 4.45 5.09 4.71 5.34 0.46", "O 146 (In2Ga) 3.22 3.03 3.36 3.18 3.47 0.47", "Ga 69 (4 O) 3.25 16.6 8.8 8.9 8.9 0.94", "In 2 (5 O, was 4 O) 3.46 -199 -257 -255 -270 0.31", "In 13 (6 O) 3.48 196 229 228 241 0.46", "O 175 (In2Ga) 3.49 5.84 6.11 5.76 6.36 0.45", "O 77 (In4) 3.69 -2.12 -2.43 -2.16 -2.63 0.55", "In 33 (6 O) 3.71 -227 -205 -202 -215 0.41", "In 45 (5 O) 3.95 -271 -268 -266 -283 0.68"]}, "run_times": ["r²SCAN ground state, with core levels and field gradients, in VASP, 2 runs (180 to 181 atoms): 751 to 943 s each on 16 vCPUs (AMD EPYC, Intel Xeon).", "LAK ground state, with core levels and field gradients, in VASP (181 atoms): 691 s on 16 vCPUs (Intel Xeon).", "HSE06 ground state, with core levels and field gradients, in VASP (181 atoms): 3,769 s on 16 vCPUs (AMD EPYC)."]}